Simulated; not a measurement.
{"formula": "Na2VCl4", "space_group": "Cmmm", "property": "magnetic ground state among collinear orders", "method": {"name": "r²SCAN+U (U = 1 eV on V)", "program": "dft", "known_error": "On oxides and halides with a U in our tests, it told rightly whether a magnet has a net moment or is an antiferromagnet in 158 of 184, missed measured ordered moments by 0.3 μB on average, and gave an order to 10 of 11 that really have none. Its competing phases and elements may have used any of our builds. Put on one zero, their energies agreed within 0.13 meV per atom in nine of ten, but about one magnetic run in fifty ended in another state."}, "notes": ["The moments are spins alone, and a site's is that within a sphere whose radius is about 0.4 of its atom's shortest bond.", "In our tests on five chlorides and bromides, the gap in r²SCAN with a U was up to 1.5 eV too narrow."], "caution": "Some of these results are doubtful; see the notes after them.", "values": {"magnetic_order": "antiferromagnetic", "kind_of_order_is_decided_in_this_method": false, "net_moment_μB_per_formula_unit": 0.0, "site_moments_μB": {"V": [2.51, -2.51]}, "list_of_orders": [{"order": "spins opposed in none of the V–V pairs at 3.78 Å and all at 6.84 Å", "energy_meV_per_magnetic_atom": -0.2}, {"order": "spins opposed in none of the V–V pairs at 3.78 Å and 3/4 at 6.84 Å", "energy_meV_per_magnetic_atom": -0.1}, {"order": "spins opposed in none of the V–V pairs at 3.78 Å and half at 6.84 Å", "energy_meV_per_magnetic_atom": -0.1}, {"order": "spins opposed in none of the V–V pairs at 3.78 Å and 1/4 at 6.84 Å", "energy_meV_per_magnetic_atom": 0.0}, {"order": "parallel spins", "energy_meV_per_magnetic_atom": 0}, {"order": "the ground state's order (spins opposed in all of the V–V pairs at 3.78 Å and none at 6.84 Å)", "energy_meV_per_magnetic_atom": 0.5}]}, "structure": {"cell": {"a": 8.023, "b": 11.089, "c": 3.761}, "sites": [["Na", "4e", 0.25, 0.25, 0], ["V", "2c", 0.5, 0, 0.5], ["Cl", "4g", 0.2873, 0, 0], ["Cl", "4j", 0, 0.2733, 0.5]], "relaxed_in": "r²SCAN+U (U = 1 eV on V)", "starting_structure": "a calculated one, made by putting other elements into a structure from the Materials Project or the Crystallography Open Database and relaxing it with the learned potential PET-OMat"}, "ground_state": {"method": "r²SCAN+U", "program": "dft", "energy_above_hull_meV_per_atom": 2}, "notes_on_the_results": {"notes": ["By their coarse meshes of k-points, the list's energies can be several meV off.", "The lowest orders that were compared lie within 1 meV per magnetic atom of each other, so in this method the crystal would order only below about 10 K, if at all, unless other pairs of spins couple more strongly.", "The magnetic order is undecided, since the lowest states are too close to rank with confidence. One of them has a net moment of 3.0 μB per formula unit, and the values are for another. Spins are opposed in all of the V–V pairs at 3.76 Å. The spins form alternating (001) layers, 3.8 Å apart.", "This is the lowest state found from nine collinear starts. The list's distances and energies, per V, are from rougher runs with fewer k-points, on the structure relaxed from parallel spins. With the two compared states relaxed and with the full k-points, this state lies 0.4 meV per V below parallel spins. The order that is lowest in the list has no final run to set against this one, so the pattern of the opposed spins is in doubt. The gap depends on the order: in r²SCAN+U and on the same k-points, another state, with a net moment of 3.0 μB per formula unit, has a gap that is 0.28 eV narrower. In the rougher runs, an opposed order at +0.5 meV per V has a gap in r²SCAN+U that is 0.33 eV wider than parallel spins'. The list leaves out further states, from +0.6 up."]}}